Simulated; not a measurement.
{"formula": "Cu3VS4", "space_group": "P-43m", "property": "effective masses", "method": {"name": "r²SCAN without spin–orbit coupling or phonons, as the bare bands' conductivity masses, averaged over each edge's carriers at 300 K", "program": "The DFT code and BoltzTraP2 26.3.1"}, "notes": ["The distance to the next band is the least at one k-point, among the states within 0.1 eV of the edge.", "The remaining notes are on the crystal's structure and ground state.", "r²SCAN puts Cu's and Ag's filled d levels too high, so such a compound's gap is typically 0.6 to 1.1 eV too narrow, and can close."], "caution": "Some of these results are doubtful; see the notes after them.", "structure": {"cell": {"a": 5.377}, "sites": [["Cu", "3c", 0, 0.5, 0.5], ["V", "1b", 0.5, 0.5, 0.5], ["S", "4e", 0.2634, 0.2634, 0.2634]], "relaxed_in": "r²SCAN", "starting_structure": "a measured one from the Crystallography Open Database"}, "values": {"electron_mass_mₑ": 2.2, "electron_density_of_states_mass_mₑ": 4.4, "effective_density_of_conduction_states_at_300_K_per_cm3": 2.3e+20, "conduction_bottom_at": "X", "distance_to_the_next_conduction_band_eV": 0.08, "hole_mass_mₑ": 0.87, "hole_density_of_states_mass_mₑ": 2.2, "effective_density_of_valence_states_at_300_K_per_cm3": 7.9e+19, "valence_top_at": "R", "distance_to_the_next_valence_band_eV": 0.0}, "ground_state": {"method": "r²SCAN", "program": "dft", "energy_above_hull_meV_per_atom": 0, "magnetic_order": "none"}, "notes_on_the_results": {"notes": ["Three bands meet at the valence top.", "The gap of these bands, 1.19 eV, is well under HSE06's with spin–orbit coupling, 2.01, so their edges may be other states than the real ones, or have other shapes."], "on_the_method": {"known_error": "These bands' gap is far from HSE06's, which our tests don't cover, and a light band's mass can then be off by a factor of two or more."}}, "run_times": {"this_property": ["r²SCAN single point with band energies, 4 runs (8 atoms, 54 k-points): from 6 s (bands at 28 k-points) to 18 s (bands at 105 k-points) on 4 vCPUs (AMD EPYC), summing to 48 s.", "r²SCAN single point with band energies, 2 runs (8 atoms, 54 k-points, bands at 320 k-points): 11 to 23 s each on 16 vCPUs.", "BoltzTraP2, band interpolation and Boltzmann transport (8 atoms, 6 bands, 270 irreducible k-points): 16 s on 4 vCPUs (AMD EPYC).", "Together these used 13 vCPU-minutes."]}}